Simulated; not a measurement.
{"formula": "SiO2", "space_group": "C2/c", "property": "dielectric response", "method": {"name": "r²SCAN perturbation theory, at 0 K", "program": "dft", "known_error": "In our tests against measurements, in r²SCAN, electronic permittivities of main-group and closed-shell compounds were typically 4% too high (65 crystals), and static ones under 20 were 4% off (85, mostly measured at room temperature)."}, "notes": ["The indices and the reflectance, at normal incidence, hold well below the gap and above the vibrations, and the polarisability is by Clausius and Mossotti's relation. A single permittivity is a mean over directions, and the single index and the reflectance follow from the mean electronic permittivity. The principal indices are listed lowest first, and the birefringence is their spread.", "Tensors have x along a and y in the plane of a and b, and a Born tensor is that of the atom at its site's listed position, with a row for each direction of the field. An element's sites are numbered in the structure's order.", "The listed frequencies are harmonic, at Γ and transverse, with each degenerate set given once. Stability away from Γ wasn't calculated.", "The remaining notes are on the crystal's structure and ground state.", "The measured crystal that matches it was made under high pressure, and may be only metastable at normal pressure.", "A real form can lie above another if it is made at high pressure or temperature. DFT can also misrank two forms, as r²SCAN puts rutile above anatase, and hcp Co above bcc.", "The gap in r²SCAN is typically 20 to 30% too narrow, by our tests."], "caution": "The crystal's structure or ground state is in some doubt; see the notes after the results.", "values": {"static_permittivity": 5.06, "electronic_permittivity": 2.54, "ionic_permittivity": 2.52, "refractive_index": 1.59, "principal_refractive_indices": [1.591, 1.593, 1.595], "birefringence": 0.004, "reflectance_below_the_gap": 0.052, "electronic_polarisability_Å3_per_formula_unit": 2.78, "static_permittivity_tensor": [[5.11, 0, 0.08], [0, 4.99, 0], [0.08, 0, 5.09]], "electronic_permittivity_tensor": [[2.54, 0, 0], [0, 2.53, 0], [0, 0, 2.54]], "born_charges_e": [{"site": "Si1", "mean": 3.49, "tensor": [[3.43, 0.25, -0.1], [0.16, 3.68, -0.15], [-0.17, -0.09, 3.36]]}, {"site": "Si2", "mean": 3.37, "tensor": [[3.45, 0.21, 0.14], [-0.12, 3.12, -0.11], [0.22, -0.21, 3.54]]}, {"site": "O1", "mean": -1.81, "tensor": [[-1.55, -0.89, 0.31], [-0.85, -2.63, 0.52], [0.3, 0.52, -1.24]]}, {"site": "O2", "mean": -1.71, "tensor": [[-1.59, 0, -0.83], [0, -1.21, 0], [-0.8, 0, -2.33]]}, {"site": "O3", "mean": -1.7, "tensor": [[-2.57, 0.3, -0.34], [0.35, -1.22, 0.06], [-0.34, 0.07, -1.32]]}, {"site": "O4", "mean": -1.67, "tensor": [[-1.42, 0.41, 0.08], [0.33, -2.42, -0.09], [0.08, -0.14, -1.18]]}, {"site": "O5", "mean": -1.73, "tensor": [[-1.32, -0.15, 0.47], [-0.11, -1.24, 0.3], [0.46, 0.3, -2.62]]}], "infrared_active_frequencies_cm-1": [111, 144, 155, 186, 256, 263, 272, 292, 297, 300, 327, 336, 371, 375, 392, 415, 417, 438, 450, 486, 545, 592, 668, 678, 793, 812, 836, 1043, 1069, 1072, 1076, 1093, 1149, 1159, 1215, 1226], "permittivity_that_each_adds": [0.0, 0.01, 0.0, 0.0, 0.0, 0.03, 0.01, 0.05, 0.01, 0.0, 0.01, 0.13, 0.18, 0.15, 0.06, 0.4, 0.07, 0.17, 0.11, 0.02, 0.13, 0.11, 0.01, 0.08, 0.01, 0.01, 0.0, 0.06, 0.24, 0.24, 0.01, 0.2, 0.0, 0.01, 0.0, 0.01], "other_optical_frequencies_cm-1": [80, 125, 151, 180, 198, 204, 244, 269, 288, 313, 325, 354, 378, 424, 439, 457, 465, 518, 536, 654, 662, 783, 785, 814, 820, 836, 1043, 1047, 1070, 1076, 1149, 1167, 1179], "highest_polar_longitudinal_frequency_cm-1": 1264}, "measured": ["The measured refractive index is 1.594, for visible light polarised along b (assessed by Fleischer et al., U.S. Geological Survey Bulletin 1627, 1984). In this crystal's measurements, a, b and c should be those of about 7.14, 12.37 and 7.12 Å. They haven't been renamed to suit the calculated cell, which may name its axes otherwise, as may the papers.", "An index that is measured with visible or near-infrared light lies above its long-wavelength limit, and the more so the nearer the light is to the gap.", "Measured on SiO2 (α-quartz, P3121): electronic permittivity 2.4.", "Measured on SiO2 (amorphous): electronic permittivity 2.13 (293 K, square of refractive index).", "Measured on SiO2 (rutile (stishovite), P42/mnm): highest zone-centre phonon 967 cm⁻¹ (Raman scattering).", "Measured on SiO2 (P42/mnm): highest zone-centre phonon 966.2 cm⁻¹ (Raman).", "Measured: refractive index 1.596 (coesite, at 589 nm, mean index).", "Measured: refractive index 1.599 (coesite, monoclinic, at 589 nm).", "Measured: size of the birefringence 0.005 (coesite, at 589 nm).", "Measured: size of the birefringence 0.01 (coesite, single crystal, at 589 nm).", "Measured on SiO2 (phase not stated): static permittivity 3.9.", "Measured on SiO2 (amorphous, fused quartz): static permittivity 3.9 (at 1 MHz).", "Measured on SiO2 (amorphous, fused silica): static permittivity 4 (DC)."], "structure": {"cell": {"a": 7.148, "b": 12.396, "c": 7.134, "beta": 119.56}, "sites": [["Si", "8f", 0.1822, 0.1415, 0.0725], ["Si", "8f", 0.216, 0.4081, 0.4588], ["O", "4c", 0.25, 0.25, 0], ["O", "4e", 0, 0.3659, 0.25], ["O", "8f", 0.0759, 0.1261, 0.5606], ["O", "8f", 0.209, 0.4617, 0.977], ["O", "8f", 0.2343, 0.3536, 0.6721]], "relaxed_in": "r²SCAN", "starting_structure": "a measured one from the Crystallography Open Database"}, "ground_state": {"method": "r²SCAN", "program": "dft", "energy_above_hull_meV_per_atom": 14, "magnetic_order": "none"}, "notes_on_the_results": {"notes": ["Of the 2.52 that the ions add to the mean permittivity, 0.40 comes from the vibration at 415 cm⁻¹ (kinetic energy 66% O and 34% Si), 0.24 from that at 1069 cm⁻¹ (75% O and 25% Si) and 0.24 from that at 1072 cm⁻¹ (76% O and 24% Si). The lowest vibration that adds 0.1 or more is at 336 cm⁻¹ (86% O and 14% Si), and adds 0.13. The polar vibrations' mean frequency, weighted by what each adds and taken over inverse squares, is 492 cm⁻¹. That leaves out those under 297 cm⁻¹, which together add only 0.09.", "The lowest optical vibration's kinetic energy is 78% O and 22% Si, and the highest one's 84% O and 16% Si.", "The structure's symmetry forbids piezoelectricity.", "The remaining notes are on the crystal's structure and ground state.", "The crystal lies 14 meV per atom above another structure of this formula, a measured one (COD 9005017) in space group P3_221."]}, "run_times": {"this_property": ["r²SCAN DFPT Γ-point phonons, permittivity and Born charges with their ground state (24 atoms, 40 k-points, further k-points of its own for the field's response): 2.4 min on 4 vCPUs (Intel Xeon 6975P-C)."]}}